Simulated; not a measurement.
{"formula": "Ce4Pu3O12", "space_group": "P-1", "property": "band gap", "method": {"name": "HSE06, without phonons or spin–orbit coupling", "program": "dft", "known_error": "We have no test on such magnets, and in our tests on four magnetic dioxides of actinides HSE06 missed the measured gap by 0.3 eV on average."}, "notes": ["HSE06 with spin–orbit coupling isn't set up here for magnets.", "Spin–orbit coupling, which is left out, splits a partly filled f shell, and may change this gap markedly.", "Coordinates of k are in the reciprocal axes of the conventional cell.", "The remaining notes are on the crystal's structure and ground state.", "A partly filled 5f shell has several states in r²SCAN, and a calculation can end in one that is up to 0.1 eV per atom above the lowest, with another gap and another ranking of the magnetic orders.", "r²SCAN+U can choose the wrong magnetic order, or give one to a crystal that really has none."], "caution": "The crystal's structure or ground state is in some doubt; see the notes after the results.", "structure": {"cell": {"a": 6.745, "b": 6.761, "c": 6.752, "alpha": 99.22, "beta": 99.17, "gamma": 99.68}, "sites": [["Ce", "2i", 0.1391, 0.3009, 0.6014], ["Ce", "2i", 0.2986, 0.6036, 0.1384], ["Pu", "1a", 0, 0, 0], ["Pu", "2i", 0.3982, 0.8624, 0.699], ["O", "2i", 0.0645, 0.3161, 0.9339], ["O", "2i", 0.0682, 0.9305, 0.6868], ["O", "2i", 0.1831, 0.5938, 0.4426], ["O", "2i", 0.3228, 0.9398, 0.0695], ["O", "2i", 0.419, 0.5743, 0.8197], ["O", "2i", 0.4364, 0.1691, 0.5822]], "relaxed_in": "r²SCAN+U (U = 1 eV on Ce)", "starting_structure": "a guess, made by putting other elements into another crystal's structure, and relaxing or resizing it with learned potentials"}, "values": {"band_gap_eV": 0.6, "gap_type": "direct", "valence_top_at": "zone-boundary point k = (0.5, 0, 0)", "conduction_bottom_at": "zone-boundary point k = (0.5, 0, 0)", "least_direct_gap_eV": 0.6, "band_gap_with_spin_orbit_eV": null, "sizes_of_the_largest_moments_within_atomic_spheres_μB": {"Pu": 3.65, "Ce": 0.9}}, "ground_state": {"method": "r²SCAN+U", "program": "dft", "energy_above_hull_meV_per_atom": 0, "band_gap_eV": 0.0, "band_gap_with_spin_orbit_eV": 0.0, "magnetic_order": "ferromagnetic", "kind_of_order_is_decided_in_this_method": false}, "notes_on_the_results": {"notes": ["Both edges belong to the majority spin.", "The valence bands are as high at Γ, to within 0.01 eV.", "The structure was relaxed as a metal's, since r²SCAN+U leaves it no gap.", "The remaining notes are on the crystal's structure and ground state.", "The ground state's moments on plutonium are the spins alone, without the orbital moments that spin–orbit coupling brings. The real moments on plutonium, and their order, may be quite different, or they may vanish.", "The magnetic order is undecided, since the lowest states are too close to rank with confidence.", "r²SCAN puts the filled 5f levels of plutonium too high and the empty ones too low, which can close a gap, and then makes its magnetic order unreliable. Such salts are usually insulators, so the real crystal may well have a gap."]}, "run_times": {"this_property": ["HSE06 single point with band energies, 3 runs (19 atoms, 54 k-points, spin-polarised): from 61 min (bands at 13 k-points) to 2.6 h (bands at 7 k-points) on 16 vCPUs (Intel Xeon), summing to 5.6 h.", "PBEsol+U single point, with its SCF unconverged, 2 runs (19 atoms, 12 k-points, spin-polarised): 2.8 to 24 min each on 4 vCPUs (Intel Xeon).", "PBEsol+U single point (19 atoms, 12 k-points, spin-polarised): 3.5 min on 16 vCPUs (AMD EPYC).", "PBEsol+U single point (19 atoms, 12 k-points, spin-polarised): 74 s on 4 vCPUs (Intel Xeon).", "PBEsol+U search for the lowest filling of the orbitals (19 atoms, 12 k-points, spin-polarised, light settings): 15 min on 4 vCPUs (Intel Xeon).", "Together these used 93 vCPU-hours."]}}